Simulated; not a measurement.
{"formula": "MoFeGaC", "space_group": "P-3m1", "property": "magnetic ground state among collinear orders", "method": {"name": "r²SCAN", "program": "dft", "known_error": "On metals of V to Ni other than oxides and halides in our tests, it told rightly whether a magnet has a net moment or is an antiferromagnet in 82 of 96, made strong magnets' net moments 14% too large on average, and gave moments to 13 of 22 that have no magnetic order. Its competing phases and elements may have used any of our builds. Put on one zero, their energies agreed within 0.13 meV per atom in nine of ten, but about one magnetic run in fifty ended in another state."}, "notes": ["The moments are spins alone, and a site's is that within a sphere whose radius is about 0.4 of its atom's shortest bond.", "A label such as C2 counts that element's sites, in the structure's order.", "r²SCAN puts the magnetic metals Cr, Fe and Co too low in energy beside many of their compounds, so one that has been made can seem unstable, most of all where that element is among its competing phases.", "Plain r²SCAN's moments in the antiferromagnetic metals that we tested were about right where the measured ones are large, but 1 to 2 μB too high where those are about 2 μB or less. Plain r²SCAN also gives moments, small or large, to many metals that have no magnetic order."], "caution": "Some of these results are doubtful; see the notes after them.", "structure": {"cell": {"a": 2.962, "c": 12.594}, "sites": [["Mo", "2d", "1/3", "2/3", 0.0978], ["Fe", "2d", "1/3", "2/3", 0.4232], ["Ga", "2d", "1/3", "2/3", 0.7324], ["C", "1a", 0, 0, 0], ["C", "1b", 0, 0, 0.5]], "relaxed_in": "r²SCAN", "starting_structure": "a calculated one from the Open Quantum Materials Database"}, "values": {"magnetic_order": "antiferromagnetic", "kind_of_order_is_decided_in_this_method": true, "net_moment_μB_per_formula_unit": 0.0, "site_moments_μB": {"Mo": [0.05, -0.05], "Fe": [1.83, -1.83, 1.6, -1.6], "Ga": [0.04, -0.04, 0.0], "C2": [0.14, -0.14, 0.0]}, "list_of_orders": [{"order": "the ground state's order (spins opposed in 1/6 of the Fe–Fe pairs at 2.55 Å, half at 3.90 Å and 5/6 at 10.86 Å)", "energy_meV_per_magnetic_atom": -3.7}, {"order": "parallel spins", "energy_meV_per_magnetic_atom": 0}, {"order": "spins opposed in none of the Fe–Fe pairs at 2.55 Å, none at 3.90 Å and all at 10.86 Å", "energy_meV_per_magnetic_atom": 5.5}, {"order": "spins opposed in 1/3 of the Fe–Fe pairs at 2.55 Å, 2/3 at 3.90 Å and 1/3 at 10.86 Å", "energy_meV_per_magnetic_atom": 9.9}, {"order": "spins opposed in all of the Fe–Fe pairs at 2.55 Å, all at 3.90 Å and none at 10.86 Å", "energy_meV_per_magnetic_atom": 86}]}, "ground_state": {"method": "r²SCAN", "program": "dft", "energy_above_hull_meV_per_atom": 165}, "notes_on_the_results": {"notes": ["By their coarse meshes of k-points, the list's energies can be several meV off.", "Spins are opposed in 1/6 of the Fe–Fe pairs at 2.58 Å and in 1/3 at 2.96 Å. The spins form (012) layers 2.4 Å apart, two up and two down.", "This is the lowest state found from 17 collinear starts. The list's distances and energies, per Fe, are from rougher runs with fewer k-points, on the structure relaxed from parallel spins. With the two compared states relaxed and with the full k-points, this state lies 10.9 meV per Fe below parallel spins. The list leaves out further states, from +28 up.", "By our own fit to the orders' energies, the couplings compete. So a non-collinear order, which this search leaves out, may be lower.", "In its magnetic order, a distortion strains the crystal by up to 0.2% and shifts atoms by up to 0.02 Å, which is averaged out in the structure that is given."]}}